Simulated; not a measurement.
{"formula": "Sr2NdBiO6", "space_group": "P2_1/c", "property": "surface energy and band edges", "of": {"face": "(0 0 1)", "terminations": ["half a plane of O, with NdBi at 0.44 Å, 2 O at 0.91 Å, O at 2.45 Å, 2 Sr at 2.57 Å, O at 2.70 Å, 2 O at 4.24 Å, NdBi at 4.71 Å, 2 O at 5.18 Å and O at 6.71 Å beneath it as cut", "half a plane of O, with O at 1.51 Å, 2 Sr at 1.63 Å, O at 1.76 Å, 2 O at 3.30 Å, NdBi at 3.77 Å, 2 O at 4.24 Å, O at 5.77 Å, 2 Sr at 5.90 Å, O at 6.03 Å, 2 O at 7.56 Å and NdBi at 8.03 Å beneath it as cut"]}, "method": {"name": "r²SCAN on a slab", "program": "our DFT code"}, "notes": ["The cut leaves half of one plane on each side, and a face that ends in a whole plane can have very different values.", "The cut breaks 13.7 Sr–O (2.53 to 3.06 Å), 5.5 Bi–O (2.11 to 2.12 Å) and 5.5 Nd–O (2.35 Å) bonds per nm², for the two new faces together.", "The slab's two sides differ, so its energy and stress are their means, and any pair of numbers is in the order of the terminations.", "The slab is bare and stoichiometric. A learned potential (PET-OMat) chose its cut.", "The values leave out spin–orbit coupling.", "The remaining notes are on the crystal's structure and ground state.", "Nd is calculated as trivalent, with its 4f electrons held in the core, so their moment and levels are left out. Its PAW file is pslibrary's, regenerated with an added f projector that was set by agreement with VASP.", "The gap in r²SCAN is usually too narrow, but the 4f levels that are left out, above all Pr's and Tb's, can really lie inside a wide gap, and make the real one narrower still.", "The ground state's values with spin–orbit coupling are our DFT code's without it, plus the changes that VASP finds in r²SCAN, since our DFT code can't add it with our PAW files that hold 4f electrons in the core."], "caution": "Some of these results are doubtful; see the notes after them.", "structure": {"cell": {"a": 5.962, "b": 6.133, "c": 10.38, "beta": 124.77}, "sites": [["Sr", "4e", 0.263, 0.048, 0.7495], ["Nd", "2a", 0, 0, 0], ["Bi", "2d", 0.5, 0, 0.5], ["O", "4e", 0.1618, 0.0416, 0.2649], ["O", "4e", 0.2677, 0.6911, 0.0518], ["O", "4e", 0.3722, 0.217, 0.0583]], "relaxed_in": "r²SCAN", "starting_structure": "a measured one from the Crystallography Open Database", "slab": {"atoms": 60, "thickness_A": 25.6, "surface_cell": {"a": 5.96, "b": 6.13, "gamma": 90.0}}}, "values": {"mean_surface_energy_J_per_m2": null, "ionisation_energy_eV": null, "electron_affinity_eV": null}, "ground_state": {"method": "r²SCAN", "program": "our DFT code", "energy_above_hull_meV_per_atom": 0, "magnetic_order_without_4f_moments": "none"}, "notes_on_the_results": {"notes": ["As cut, the slab has an electric field inside, from a polar cut or from charge that passes between its sides, and it wasn't relaxed. Another termination of this face needn't have one. Such a field tilts a slab's levels, and makes its energy depend on its thickness. So its figures are unreliable, and none is given as a value.", "The remaining notes are on the crystal's structure and ground state.", "Learned potentials relaxed some other structures of this formula and put them higher, and DFT didn't calculate them, so one may still be lower."], "on_the_method": {"known_error": "None applies, since it gives no value."}}, "run_times": {"this_property": ["The learned potential PET-OMat, first guess at the structure, which DFT may not use (20 atoms): 14 s on 4 vCPUs (Intel Xeon).", "The learned potential PET-OMat, screening and relaxations of candidate slabs, 3 runs (at most 128 atoms): from 2.2 min (1 face) to 14 min (14 faces) on 16 vCPUs, summing to 18 min.", "Our DFT code, r²SCAN relaxation in a fixed cell, 8 runs (cell with vacuum): from 24 s (40 atoms, 6 k-points, 6 steps) to 83 s (120 atoms, 4 k-points, 7 steps) on 16 vCPUs, summing to 6.7 min.", "Our DFT code, r²SCAN single point, 15 runs: from 12 s (40 atoms, 6 k-points, cell with vacuum) to 4.1 min (60 atoms, 90 k-points, cell with vacuum) on 16 vCPUs, summing to 13 min.", "Our DFT code, r²SCAN single point, 4 runs: from 16 s (20 atoms, 48 k-points) to 42 s (40 atoms, 6 k-points, cell with vacuum) on 4 vCPUs (AMD EPYC), summing to 95 s.", "Our DFT code, r²SCAN single point with band energies, 4 runs (cell with vacuum): from 99 s (60 atoms, 16 k-points, bands at 29 k-points) to 2.8 min (60 atoms, 12 k-points, bands at 29 k-points) on 16 vCPUs, summing to 9.3 min.", "Our DFT code, r²SCAN single point with band energies, 2 runs (20 atoms, bands at 1 k-point): 15 s (36 k-points) and 15 s (24 k-points) on 4 vCPUs (AMD EPYC).", "Our DFT code, HSE06 single point with band energies (20 atoms, 36 k-points, bands at 6 k-points): 2.6 min on 16 vCPUs (AMD EPYC).", "Our DFT code, HSE06 single point, 2 runs (80 atoms, 2 k-points, cell with vacuum): 14 to 24 min each on 32 vCPUs (AMD EPYC).", "Our DFT code, HSE06 single point, 2 runs (40 atoms, 6 k-points, cell with vacuum): 12 to 15 min each on 16 vCPUs.", "Together these used 41 vCPU-hours.", "These runs were for 5 cuts of its faces together."]}}